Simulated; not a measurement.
{"formula": "Y2Ge2O7", "space_group": "P-1", "property": "orbital make-up of the electronic states", "method": {"name": "r²SCAN, with Löwdin's projections of the states", "program": "our DFT code", "known_error": "In our tests on 61 crystals, our DFT code and VASP agreed within 0.05 eV on a centre and 1 point on a share nine times in ten, but another choice of orbitals often changes a share by 10 to 60% of itself, and typically moves a centre by 0.1 eV, or by 0.3 for an early metal's d and 0.7 for a metal's p."}, "notes": ["Our DFT code projects the states on free atoms' orbitals, made orthogonal by Löwdin's method, and our own script averages over energy, so counts and shares are approximate.", "A shell's centre is the mean energy of the middle 80% of its filled states, over all its element's atoms, and its marks are the means around their 10% and 90% points. Its count includes its share of the bonds, so a formally empty shell has one too.", "What a shell has below the lowest energy that is counted, as in the 2s bands of N, O and F, is left out, so its count can be short.", "Energies are from the valence-band top, and states are counted down to −12 eV, or −17 for Ge 4s. A shell may have gaps between its marks, so its centre is a mean and needn't be a level. Weight in a distant band can pull a mark far out, and the centre too.", "The shares of the highest filled and the lowest empty state are means over any states that are degenerate with them. Those within 0.3 eV can differ, since a flatter band nearby can outweigh that state.", "The d shell of Y is wide enough to take in part of the neighbours' states, so its weight in the filled states can be too high.", "The remaining notes are on the crystal's structure and ground state.", "The gap in r²SCAN is typically 20 to 30% too narrow, by our tests."], "caution": "Some of these results are doubtful; see the notes after them.", "structure": {"cell": {"a": 6.774, "b": 6.773, "c": 12.308, "alpha": 96.08, "beta": 91.44, "gamma": 91.88}, "sites": [["Y", "2i", 0.0409, 0.3348, 0.1138], ["Y", "2i", 0.1131, 0.1095, 0.3615], ["Y", "2i", 0.3101, 0.8354, 0.1161], ["Y", "2i", 0.3871, 0.1778, 0.6344], ["Ge", "2i", 0.1284, 0.6348, 0.3775], ["Ge", "2i", 0.1664, 0.1389, 0.8856], ["Ge", "2i", 0.3849, 0.7032, 0.5964], ["Ge", "2i", 0.4908, 0.6546, 0.8283], ["O", "2i", 0.0011, 0.3336, 0.9191], ["O", "2i", 0.0053, 0.0275, 0.1873], ["O", "2i", 0.0548, 0.2068, 0.571], ["O", "2i", 0.0543, 0.4142, 0.3019], ["O", "2i", 0.2217, 0.889, 0.6289], ["O", "2i", 0.2335, 0.0889, 0.0165], ["O", "2i", 0.2954, 0.7095, 0.9131], ["O", "2i", 0.2775, 0.8039, 0.3125], ["O", "2i", 0.2859, 0.5527, 0.4802], ["O", "2i", 0.3362, 0.4977, 0.1218], ["O", "2i", 0.3715, 0.2026, 0.8153], ["O", "2i", 0.4046, 0.528, 0.6926], ["O", "2i", 0.4157, 0.1604, 0.4503], ["O", "2i", 0.3889, 0.1436, 0.2242]], "relaxed_in": "r²SCAN", "starting_structure": "a calculated one from the Materials Project"}, "values": {"filled_shells": {"Y 4d": {"electrons_per_atom": 1.1, "centre_eV": -2.75, "lower_mark_eV": -5.1, "upper_mark_eV": -1.1}, "Ge 4s": {"electrons_per_atom": 0.5, "centre_eV": -6.84, "lower_mark_eV": -8.0, "upper_mark_eV": -5.3}, "Ge 4p": {"electrons_per_atom": 1.0, "centre_eV": -3.94, "lower_mark_eV": -5.1, "upper_mark_eV": -2.2}, "O 2p": {"electrons_per_atom": 5.0, "centre_eV": -2.25, "lower_mark_eV": -5.1, "upper_mark_eV": -0.6}}, "shares_within_0.3_eV_of_the_valence_band_top_percent": {"O 2p": 96, "Y 4d": 2, "Ge 4p": 1, "the rest": 2}, "shares_within_0.3_eV_of_the_conduction_band_bottom_percent": {"Ge 4s": 25, "O 2p": 15, "Ge 4p": 4, "Y 4d": 2, "the rest": 53}, "shares_of_the_highest_filled_state_percent": {"O 2p": 97, "Y 4d": 1, "the rest": 2}, "shares_of_the_lowest_empty_state_percent": {"Ge 4s": 24, "O 2p": 12, "Ge 4p": 3, "Y 4d": 2, "the rest": 59}}, "ground_state": {"method": "r²SCAN", "program": "our DFT code", "energy_above_hull_meV_per_atom": 31, "magnetic_order": "none"}, "notes_on_the_results": {"notes": ["The rest of the states lies in shells that aren't named, such as most elements' outer s, or in no orbital, as between the atoms. At the conduction-band bottom it is so large that the named shells are a poor description. Most metals' empty p shells aren't projected on, so their neighbours' counts and shares take in part of that weight.", "The remaining notes are on the crystal's structure and ground state.", "The crystal lies 31 meV per atom above another structure of this formula, one from the Materials Project in space group Fd-3m.", "Another structure of this formula, a measured one (COD 2016209) in space group P4_32_12, lies 23 meV per atom below the crystal."]}, "run_times": {"this_property": ["Our DFT code, r²SCAN single point with density of states (44 atoms, 48 k-points, 360-point k-mesh for the density of states): 2.9 min on 16 vCPUs (AMD EPYC)."]}}